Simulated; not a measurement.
{"formula": "Li2PdF6", "space_group": "P4_2/mnm", "property": "Seebeck coefficient against doping and temperature", "of": {"carriers": "holes"}, "method": {"name": "Boltzmann equation at a constant relaxation time, on HSE06's bands with spin–orbit coupling, as our own script fitted them to its levels and r²SCAN's", "program": "The DFT code and BoltzTraP2 26.3.1", "known_error": "In our only tests with gaps over 1 eV in r²SCAN, on three oxides and TiCoSb, whose gaps reach 2.2 eV, it fell short of all 14 measured coefficients, typically by a third. Our checks add no k-points between the lines that a note describes, so a value can occasionally be off by several times what they show, above all where many bands cross near an edge, as in a supercell."}, "notes": ["Each mass is that of one parabolic band with as many holes and the same conductivity or Seebeck coefficient.", "While one sign of carrier conducts, the coefficient depends on how the relaxation time changes with energy, and not on its length. The second set of values has scattering in proportion to the density of states, which in doped crystals missed measurements by more, nearly always falling short, and sometimes had the wrong sign.", "Doping only moves the Fermi level in the static crystal's bands, which is crude at 10²¹ per cm³. Phonon drag and polarons are left out, and whether the crystal can be so doped or so heated isn't calculated.", "The remaining notes are on the crystal's structure and ground state.", "In our tests on compounds of Rh, Ir, Pd, Pt or Au with oxygen or a halogen, the gap in r²SCAN was typically 30 to 50% narrower than HSE06's, which may itself be too wide."], "caution": "Some of these results are doubtful; see the notes after them.", "structure": {"cell": {"a": 4.614, "c": 9.011}, "sites": [["Li", "4e", 0, 0, 0.3363], ["Pd", "2a", 0, 0, 0], ["F", "4f", 0.2939, 0.2939, 0], ["F", "8j", 0.3064, 0.3064, 0.3397]], "relaxed_in": "r²SCAN", "starting_structure": "a calculated one from the Materials Project"}, "values": {"net_doping_per_cm3": [1e+18, 1e+19, 1e+20, 1e+21], "seebeck_coefficient_microvolt_per_K": {"300 K": [779, 581, 382, 186], "600 K": [829, 630, 432, 233], "900 K": [855, 656, 458, 258]}, "seebeck_coefficient_with_scattering_by_density_of_states_microvolt_per_K": {"300 K": [749, 551, 352, 151], "600 K": [800, 602, 403, 203], "900 K": [832, 634, 435, 236]}, "seebeck_coefficient_by_axis_microvolt_per_K": {"a": {"300 K": [778, 580, 381, 185], "600 K": [828, 629, 431, 231], "900 K": [853, 654, 456, 256]}, "c": {"300 K": [878, 680, 481, 277], "600 K": [892, 693, 494, 293], "900 K": [928, 730, 532, 333]}}, "conductivity_over_relaxation_time_1e18_per_ohm_m_s": {"300 K": [0.0034, 0.034, 0.34, 3.2], "600 K": [0.0021, 0.021, 0.21, 2.0], "900 K": [0.0014, 0.014, 0.14, 1.4]}, "conductivity_over_relaxation_time_by_axis_1e18_per_ohm_m_s": {"a": {"300 K": [0.005, 0.05, 0.5, 4.7], "600 K": [0.0031, 0.031, 0.31, 2.9], "900 K": [0.0021, 0.021, 0.21, 2.0]}, "c": {"300 K": [0.00011, 0.0011, 0.011, 0.13], "600 K": [0.00013, 0.0013, 0.013, 0.13], "900 K": [0.00012, 0.0012, 0.012, 0.12]}}, "fermi_level_below_the_valence_band_top_eV": {"300 K": [-0.19, -0.13, -0.07, 0.0], "600 K": [-0.42, -0.3, -0.18, -0.06], "900 K": [-0.67, -0.49, -0.31, -0.13]}, "conductivity_mass_in_electron_masses": {"300 K": [8.3, 8.3, 8.4, 8.9], "600 K": [13, 13, 13, 14], "900 K": [19, 19, 20, 21]}, "seebeck_mass_in_electron_masses": {"300 K": [9.1, 9.1, 9.1, 8.5], "600 K": [6.7, 6.7, 6.7, 6.3], "900 K": [5.5, 5.5, 5.4, 5.2]}, "highest_power_factor_over_relaxation_time_1e10_W_per_m_K2_s": {"300 K": 11, "600 K": 11, "900 K": 9.1}, "doping_at_that_power_factor_per_cm3": {"300 K": 1e+21, "600 K": 1e+21, "900 K": 1e+21}, "seebeck_coefficient_at_that_power_factor_microvolt_per_K": {"300 K": 186, "600 K": 233, "900 K": 258}, "gap_of_these_bands_eV": 4.28}, "ground_state": {"method": "r²SCAN", "program": "dft", "energy_above_hull_meV_per_atom": 0, "magnetic_order": "none"}, "notes_on_the_results": {"notes": ["The holes are so heavy that they may hop rather than move in bands, which the calculation assumes.", "The bands are r²SCAN's, corrected by a fit to HSE06's own levels at 36 k-points. Near the edges the fit misses a point that is left out of it by about 1 meV, on average.", "The bands have a gap of 4.28 eV, against a gap of 2.48 eV in r²SCAN with spin–orbit coupling.", "Within 0.3 eV of their top, the valence bands have maxima at A (one valley, shared by 2 bands), at Z (one valley, shared by 2 bands, 0.06 eV lower) and at a point near k = (0.29, 0, 0) (one valley, 0.28 eV lower). Here k is in the reciprocal axes of the conventional cell. Valleys with a barrier of under 15 meV between them count as one. Where two bands cross, the interpolation can make the crossing look like a valley.", "The sums count the calculated bands' states within 1.2 eV of the band edges, with BoltzTraP2's limit on the Fermi function's argument (fd._FD_XMAX) set to 60. For the second set, our script finds the mean squared velocity at each energy in bins of 0.005 meV, on up to eight randomly shifted k-meshes.", "BoltzTraP2 interpolated the bands from 305 k-points that symmetry leaves distinct, and misses further points near the edges by about 2 meV. The crystal's lattice planes lie up to 9.0 Å apart, so each k-point near a band edge was put on a line of 12 across the zone, at right angles to those planes. As a check, the sums were repeated with lines of half as many, and with a Fourier series that is smoother from one line to the next, each time with other random shifts. That changes the given tables of Seebeck coefficients and conductivities by 2% or less, with a coefficient's size taken as at least 86 μV/K and at most 500.", "The values without an axis are for grains of all orientations side by side. It can conduct under 5% as well along c as it does at best, so the coefficient there is of little use.", "The highest power factor is sought among the dopings of 10¹⁷ to 10²¹ per cm³ that give the coefficient the carriers' own sign, and leave the Fermi level within 0.5 eV of the gap. At 300, 600 and 900 K it is still rising at one of those limits."]}, "run_times": {"this_property": ["r²SCAN+SOC single point with band energies, 5 runs (18 atoms, 75 k-points): from 9 s (bands at 6 k-points) to 21 s (bands at 60 k-points) on 16 vCPUs (AMD EPYC), summing to 79 s.", "Gaussian-process model of a hybrid's correction to the bands, 3 runs: 2 s each on 4 vCPUs (AMD EPYC), summing to 6 s.", "HSE06+SOC single point with band energies, 2 runs (18 atoms, 18 k-points, light settings): 82 s (bands at 12 k-points) and 1.8 min (bands at 18 k-points) on 16 vCPUs (AMD EPYC).", "r²SCAN+SOC single point with band energies, 2 runs (18 atoms, 75 k-points): 25 s (bands at 79 k-points) and 32 s (bands at 80 k-points) on 16 vCPUs (Intel Xeon).", "BoltzTraP2, band interpolation and Boltzmann transport, 3 runs (18 atoms, 12 bands): from 11 s to 22 s (both of those: 305 irreducible k-points) on 4 vCPUs (AMD EPYC), summing to 49 s.", "BoltzTraP2, band interpolation and search for valleys (18 atoms, 12 bands, 152 irreducible k-points): 4 s on 4 vCPUs (AMD EPYC).", "Together these used 91 vCPU-minutes."]}}